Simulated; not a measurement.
{"fragment": "CH2NCH", "formula": "C2H3N", "face": "CoSi₂(111)", "about": "Part of a network of reactions for the thermal atomic layer deposition of CoSi2 on itself. The slab was cut from the crystal at rev-vdW-DF2's lattice (a = 5.349 Å), and is 10.7 Å thick, with its lowest 50% of atoms held and Si outermost. In rev-vdW-DF2 it had the lowest surface energy of 18 endings of 9 low-index faces that aren't polar, each in its smallest cell, at chemical potentials midway between those of the film's equilibria with its two neighbouring solids. In rev-vdW-DF2's tests of this slab with Cl, CO and an adatom, a finer k-mesh than the energies' moved an energy of adsorption by up to 0.02 eV (1.6%), a wider cell (where the site was the same) by 0.01 eV (1.2%), and more held layers by 0.09 eV (7.5%), where the percentages are of those energies' mean size.", "method": "Plane-wave PAW DFT. rev-vdW-DF2 made the structures and vibrations, from starts that learned potentials proposed, and r²SCAN+rVV10, optB88-vdW and RPBE are single points on those structures. optB88-vdW is close kin to rev-vdW-DF2, so their agreement shows little, and RPBE has no dispersion, so it binds large fragments too weakly. A star marks what is adsorbed. Each fragment is alone in its cell on a clean face, where a film that grows is crowded and rough. Energies are electronic, with no zero-point energy unless they say so. The slab is Co36Si72, with its lowest 54 atoms held, in a cell of 1.12 nm² by 27.5 Å, with a dipole correction. Its k-mesh is 2×2 shifted for structures and 3×3 shifted for energies, which are extrapolated from a Gaussian smearing of 0.2 eV. Each energy had a search for lower electronic states. rev-vdW-DF2's also tested for a magnet, and the other methods have spin only where it found one. Free molecules and solids were relaxed in rev-vdW-DF2 too, in cells and meshes of their own, and each method has one cutoff for them and the slab. Atoms count as bonded within 1.22 times the sum of their covalent radii plus 0.1 Å, and hollows of different stacking aren't told apart. Wavenumbers are with the slab held still, so by the reduced mass the stretch of a bond to one of its atoms is too low, by up to about half where that atom is much the lighter.", "search": "The learned potential PET-MAD relaxed 112 starts, which were made by docking it at random sites. It then tried 64 changes to the lowest. Another learned potential relaxed 144 more starts. DFT relaxed 5 of the proposed structures.", "known_errors": ["Against 9 binding energies of H, O and small molecules on Ru, Rh and Ir, derived from measurements, the mean absolute error was 0.33 eV (29% of the mean size) in rev-vdW-DF2, 0.49 (43%) in r²SCAN+rVV10, 0.33 (29%) in optB88-vdW and 0.29 (25%) in RPBE. In rev-vdW-DF2, all of them were too strong. RPBE's error is mostly that of NH₃ and two alkanes, which it binds too weakly or not at all. In rev-vdW-DF2, 7 differences between them of over 0.2 eV (0.61 on average) were 25% off, and 100% had the right sign. So rev-vdW-DF2 missed our pass mark (0.2 eV and 25%, with differences under 50% off and 85% right in sign). Trends between faces are barely tested. No measured case had a halogen, a precursor or a large ligand, or was on Mo or a compound.", "A random 75 early fragments were searched again, about three times as hard and from another seed. In rev-vdW-DF2 that found a state over 0.1 eV lower (3% of a mean formation energy) in 6 of them, by at most 0.8 eV. The larger ones among them had had about 50 to 65 starts on PET-MAD, where later ones have 112."], "formation_energy_eV": {"reaction": "2 CH4(g) + NH3(g) → CH2NCH* + 4 H2(g)", "rev-vdW-DF2": 2.94, "r²SCAN+rVV10": 3.09, "optB88-vdW": 2.92, "RPBE": 3.96, "range": "1.04 eV, 32% of their mean size (0.17 eV without RPBE)", "signs": "agree"}, "in_rev-vdW-DF2": {"bonded": "C to 1 Si (×2); N to 1 Co", "bonds_to_the_slab_Å": {"C1–Si(s)": [1.88], "N3–Co(s)": [1.95], "C4–Si(s)": [1.97]}, "own_bonds_Å": {"C1–H2": 1.1, "C1–N3": 1.3, "N3–C4": 1.44, "C4–H5": 1.1, "C4–H6": 1.1}, "bader_charge_e": -1.25, "bader_charges_e": {"C1": -0.04, "H2": 0.06, "N3": -1.15, "C4": -0.21, "H5": 0.05, "H6": 0.03}, "work_function_eV": {"clean": 5.15, "with_it": 4.51}, "d_band_centre_of_the_bonded_atoms_when_clean_eV": -1.26, "largest_move_of_a_slab_atom_Å": 0.17, "poses_and_their_eV_above_it_on_the_structures_mesh": [["C to 1 Si (×2); N to 1 Co", 0.0], ["C to 1 Co and 1 Si; N to 1 Si", 0.04], ["C to 1 Co and 1 Si; N to 1 Si", 0.05], ["C to 1 Co and 1 Si; N to 1 Co and 1 Si; C to 1 Si", 0.07], ["C to 1 Co; C to 1 Si", 0.29]], "structure_Å": "C1 0.00 0.00 1.65; H2 0.45 0.34 2.60; N3 0.00 -1.25 1.30; C4 0.79 -2.33 1.84; H5 0.16 -3.18 2.12; H6 1.46 -2.02 2.67; Si(s) -0.48 0.81 0.02; Co(s) -0.47 -1.56 -0.57; Si(s) 1.53 -2.73 0.06"}, "run_times": ["a search for a fragment's poses with the learned potential PET-MAD (114 atoms): 627 s on 16 vCPUs (AMD EPYC).", "relaxations with a learned potential, and not DFT (114 atoms): 26 s on one shared H100.", "rev-vdW-DF2 relaxation of a slab, 6 runs (108 to 114 atoms): 32 to 1,143 s each on 16 vCPUs (AMD EPYC, Intel Xeon).", "rev-vdW-DF2 single point on a slab, with a search for lower electronic states, 4 runs (108 to 114 atoms): 19 to 365 s each on 16 vCPUs (AMD EPYC).", "r²SCAN+rVV10 single point on a slab, with a search for lower electronic states, 2 runs (108 to 114 atoms): 115 to 167 s each on 16 vCPUs (AMD EPYC).", "optB88-vdW single point on a slab, with a search for lower electronic states, 2 runs (108 to 114 atoms): 45 to 59 s each on 16 vCPUs (AMD EPYC).", "RPBE single point on a slab, with a search for lower electronic states, 2 runs (108 to 114 atoms): 34 to 49 s each on 16 vCPUs (AMD EPYC).", "rev-vdW-DF2 force constants of an adsorbate by finite differences in the DFT code (114 atoms): 601 s on 16 vCPUs (AMD EPYC)."]}